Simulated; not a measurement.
{"formula": "Mg3(PO4)2·22H2O", "space_group": "P-1", "property": "relaxed structure and formation energy", "method": {"name": "r²SCAN+rVV10", "program": "dft", "known_error": "On molecular and organic crystals with hydrogen in our tests, none with a Hubbard U, it put 14 formation energies 0.1 eV per atom below their measured enthalpies, and made volumes 5% too small, on average. Its competing phases and elements may have used any of our builds. Put on one zero, their energies agreed within 0.13 meV per atom in nine of ten, but about one magnetic run in fifty ended in another state."}, "notes": ["The hull is built from a list of measured and predicted phases of these elements, in the same method. Most of those were relaxed by a learned potential and then loosely by DFT, which in a few left the potential's cell as it was.", "The formation energy leaves out zero-point energy, which matters with so much hydrogen.", "The cohesive energy is relative to free atoms, and not to free molecules.", "A label such as Mg1 counts that element's sites, in the structure's order.", "The formation energy is relative to hcp Mg, H₂ molecules, black P (measured enthalpies usually start from red P or else from white P, which lies higher) and O₂ molecules.", "Our list of phases has no other structure of this formula, so none was compared.", "In a crystal of molecules, the gap in r²SCAN+rVV10 was typically 35 to 45% narrower than by G₀W₀ in our tests."], "values": {"formation_energy_eV_per_atom": -1.377, "energy_above_hull_meV_per_atom": 2, "cohesive_energy_eV_per_atom": 3.92, "band_gap_eV": 5.51, "gap_is_direct": true, "least_direct_gap_eV": 5.51, "density_g_per_cm3": 1.72, "volume_Å3_per_atom": 8.06, "magnetic_order": "none", "dimensions_of_bonding": 0, "is_polar": false, "nearest_neighbours_Å": {"H–O": 0.97, "P–O": 1.54, "Mg–O": 2.02}, "neighbours": {"Mg1 and Mg2": "6 O at 2.02 to 2.14 Å [MgO₆ octahedron, angles 83 to 101°]", "H1, H2, H4, H7, H12, H13 and H21": "1 O at 0.98 to 0.99 Å, facing 1 O at 1.76 to 1.89 Å (O–H···O 154 to 175°)", "H3, H5, H6, H9, H10, H11, H14, H16, H17, H18, H19, H20 and H22": "1 O at 0.98 to 1.01 Å, facing 1 O at 1.58 to 1.73 Å (O–H···O 170 to 178°)", "H8 and H15": "1 O at 0.97 Å, facing 1 O at 2.00 to 2.01 Å (O–H···O 156 to 178°)", "P": "4 O (1 at 1.54 and 3 at 1.55 Å)", "O1, O3, O4, O5, O6, O7, O11, O14 and O15": "2 H at 0.97 to 1.01 Å (104 to 110° apart) and 1 Mg at 2.02 to 2.14 Å", "O2 and O9": "2 H at 0.97 to 0.98 Å (103 to 108° apart)", "O8, O10, O12 and O13": "1 P at 1.54 to 1.55 Å"}, "lowest_mixture_of_other_formulas": [{"formula": "H2O", "space_group": "R-3", "share_of_atoms": 0.532, "formation_energy_eV_per_atom": -1.067, "structure_is_from": "the Materials Project"}, {"formula": "Mg3(PO4)2·8H2O", "space_group": "C2/m", "share_of_atoms": 0.468, "formation_energy_eV_per_atom": -1.732, "structure_is_from": "the Materials Project"}], "energy_above_that_mixture_meV_per_atom": 2}, "measured": ["Measured at an unlisted temperature: a = 6.932 Å, b = 6.937 Å, c = 16.132 Å, α = 90.28°, β = 97.85° and γ = 119.49° (Zeitschrift für Kristallographie 155, 53, 1981; COD 9008294). The relaxed volume is 4.5% smaller. In the measured cell, the relaxed fractional coordinates put the farthest atom 0.39 Å from its measured place.", "Measured: density 1.64 g/cm³ (288 K).", "Measured: density 1.64 g/cm³ (polymorph II, single crystal, measured density).", "Measured: density 1640 kg/m³ (288 K).", "Measured: volume 8.46 Å³/atom (diffraction)."], "structure": {"cell": {"a": 6.865, "b": 6.853, "c": 15.816, "alpha": 87.81, "beta": 99.05, "gamma": 119.83}, "sites": [["Mg", "1a", 0, 0, 0], ["Mg", "2i", 0.2325, 0.3157, 0.3493], ["H", "2i", 0.0072, 0.7755, 0.5212], ["H", "2i", 0.0077, 0.8151, 0.3784], ["H", "2i", 0.0837, 0.0483, 0.7404], ["H", "2i", 0.0973, 0.6673, 0.7726], ["H", "2i", 0.1399, 0.5572, 0.2273], ["H", "2i", 0.1361, 0.9287, 0.2554], ["H", "2i", 0.1402, 0.2718, 0.151], ["H", "2i", 0.1966, 0.4191, 0.6149], ["H", "2i", 0.191, 0.8854, 0.607], ["H", "2i", 0.1661, 0.7916, 0.1073], ["H", "2i", 0.1787, 0.7336, 0.0119], ["H", "2i", 0.1793, 0.6186, 0.413], ["H", "2i", 0.1981, 0.4857, 0.9495], ["H", "2i", 0.3086, 0.15, 0.8836], ["H", "2i", 0.3236, 0.208, 0.14], ["H", "2i", 0.3336, 0.7014, 0.8971], ["H", "2i", 0.4333, 0.2504, 0.9773], ["H", "2i", 0.4305, 0.384, 0.7382], ["H", "2i", 0.4363, 0.6194, 0.7398], ["H", "2i", 0.4156, 0.7659, 0.3818], ["H", "2i", 0.5108, 0.2776, 0.4885], ["H", "2i", 0.4724, 0.1331, 0.4046], ["P", "2i", 0.4821, 0.026, 0.7581], ["O", "2i", 0.0274, 0.8082, 0.5827], ["O", "2i", 0.0423, 0.3179, 0.5864], ["O", "2i", 0.0685, 0.3924, 0.2375], ["O", "2i", 0.0724, -0.0038, 0.2897], ["O", "2i", 0.0911, 0.769, 0.0465], ["O", "2i", 0.1918, 0.2131, 0.1093], ["O", "2i", 0.2829, 0.1668, 0.9419], ["O", "2i", 0.2613, 0.8226, 0.2087], ["O", "2i", 0.3088, 0.6468, 0.9551], ["O", "2i", 0.3484, 0.1349, 0.7827], ["O", "2i", 0.3228, 0.6208, 0.4099], ["O", "2i", 0.3976, 0.7915, 0.7967], ["O", "2i", 0.4498, 1.0001, 0.6595], ["O", "2i", 0.4061, 0.2022, 0.4356], ["O", "2i", 0.4705, 0.5234, 0.7061]], "relaxed_in": "r²SCAN+rVV10", "before_relaxation": {"source": "a measured one from the Crystallography Open Database", "space_group": "P-1", "cell": {"a": 6.932, "b": 6.937, "c": 16.132, "alpha": 90.28, "beta": 97.85, "gamma": 119.49}, "sites": [["Mg", "1a", 0, 0, 0], ["Mg", "2i", 0.249, 0.3517, 0.3437], ["H", "2i", 0.004, 0.762, 0.541], ["H", "2i", 0.011, 0.826, 0.39], ["H", "2i", 0.024, 0, 0.736], ["H", "2i", 0.052, 0.629, 0.763], ["H", "2i", 0.144, 0.568, 0.232], ["H", "2i", 0.148, 0.962, 0.257], ["H", "2i", 0.149, 0.278, 0.134], ["H", "2i", 0.155, 0.361, 0.607], ["H", "2i", 0.155, 0.85, 0.612], ["H", "2i", 0.172, 0.81, 0.098], ["H", "2i", 0.176, 0.751, 0.022], ["H", "2i", 0.24, 0.668, 0.412], ["H", "2i", 0.247, 0.519, 0.945], ["H", "2i", 0.29, 0.13, 0.893], ["H", "2i", 0.305, 0.244, 0.13], ["H", "2i", 0.343, 0.692, 0.905], ["H", "2i", 0.395, 0.237, 0.967], ["H", "2i", 0.432, 0.384, 0.741], ["H", "2i", 0.433, 0.588, 0.744], ["H", "2i", 0.441, 0.793, 0.384], ["H", "2i", 0.479, 0.283, 0.47], ["H", "2i", 0.482, 0.18, 0.402], ["P", "2i", 0.4632, 0.0031, 0.7597], ["O", "2i", 0.0082, 0.7613, 0.5884], ["O", "2i", 0.028, 0.2786, 0.585], ["O", "2i", 0.0835, 0.4279, 0.2404], ["O", "2i", 0.0876, 0.0314, 0.2855], ["O", "2i", 0.1138, 0.7955, 0.0472], ["O", "2i", 0.1838, 0.2235, 0.1055], ["O", "2i", 0.2771, 0.1703, 0.9418], ["O", "2i", 0.2835, 0.853, 0.2077], ["O", "2i", 0.3168, 0.645, 0.9512], ["O", "2i", 0.3372, 0.1173, 0.7863], ["O", "2i", 0.3516, 0.6592, 0.4078], ["O", "2i", 0.3735, 0.7737, 0.7944], ["O", "2i", 0.4293, 0.9739, 0.6631], ["O", "2i", 0.4316, 0.2527, 0.4254], ["O", "2i", 0.4672, 0.502, 0.7145]]}}, "notes_on_the_results": {"notes": ["DFT reaches this structure both by itself and after a learned potential has taken the relaxation's first steps. No distortion of lower symmetry was looked for, except any that an order of spins or orbitals brings, so the crystal may be unstable against one.", "The strongest bonds, judged by their lengths, form separate MgO₆H₁₂, PO₄ and H₂O groups, and the shortest contact between those is H–O at 1.58 Å. Between atoms other than H it is O–O at 2.58 Å.", "The relaxed crystal is itself among the listed phases, one from the Materials Project, and the Materials Project or the COD lists a sample in its space group.", "No moments survive from a start with parallel spins.", "The band gap is direct, at Γ. The valence bands are as high at the zone-boundary point k = (0, 0, 0.5), to within 0.01 eV. Here k is in the reciprocal axes of the conventional cell."]}, "run_times": {"relaxation_and_ground_state": ["The learned potential PET-MAD, first guess at the structure, which DFT may not use (79 atoms): 87 s on 4 vCPUs (AMD EPYC).", "r²SCAN+rVV10 single point, 2 runs (79 atoms, 24 k-points, spin-polarised): 11 to 13 s each on 16 vCPUs (AMD EPYC).", "r²SCAN+rVV10 relaxation, 3 runs (79 atoms): from 40 s (24 k-points, 10 steps) to 74 s (72 k-points, 2 steps) on 16 vCPUs (Intel Xeon), summing to 2.6 min.", "r²SCAN+rVV10 single point with band energies, 2 runs (79 atoms, 24 k-points): 24 s (bands at 22 k-points) and 37 s (bands at 67 k-points) on 16 vCPUs.", "Together these used 70 vCPU-minutes."]}}